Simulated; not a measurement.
{"formula": "IrSbSe", "space_group": "P2_13", "property": "Mössbauer parameters", "of": {"nucleus": "193Ir"}, "method": {"name": "r²SCAN", "program": "dft", "known_error": "These runs use's own PAW data, which differ from the ground state's."}, "notes": ["Spin–orbit coupling is left out, which can move the gradients at and beside Ir and Sb. In our tests it moved some heavy elements' by next to nothing, and Bi's in Bi₂Se₃ by over half.", "The remaining notes are on the crystal's structure and ground state.", "The gap in r²SCAN is typically 20 to 30% too narrow, by our tests."], "structure": {"cell": {"a": 6.229}, "sites": [["Ir", "4a", 0.254, 0.254, 0.254], ["Sb", "4a", 0.626, 0.626, 0.626], ["Se", "4a", 0.8703, 0.8703, 0.8703]], "relaxed_in": "r²SCAN", "starting_structure": "a calculated one from the Materials Project"}, "values": {"sites": {"Ir": {"isomer_shift_mm_per_s": -0.67, "quadrupole_splitting_mm_per_s": -0.9, "Vzz_1e21_V_per_m2": -5.83, "asymmetry": 0, "Vzz_axis": "along ⟨111⟩"}}}, "ground_state": {"method": "r²SCAN", "program": "dft", "energy_above_hull_meV_per_atom": 0, "magnetic_order": "none"}, "notes_on_the_results": {"notes": ["The parameters are for atoms at rest. Velocities are for the γ ray of 73 keV. The splitting has the sign of eQVzz, for the ground level's tabulated quadrupole moment Q of +751 mb (Stone, IAEA, INDC(NDS)-0833, 2021).", "By Löwdin's projections in the DFT code, Ir's d orbitals hold 8.11 electrons, and dxy + dx²−y² − (dxz + dyz)/2 − dz² is −0.11, with z along the axis of Vzz. These counts move charge from anions to cations, so they compare only between sites with like neighbours, and to about 0.03 electron. A positive imbalance makes Vzz more positive, but uneven p orbitals, which aren't counted, often outweigh it.", "The isomer shift is against Ir metal, from the density at the nucleus by a straight line that is fitted to the measured shifts of 7 sites. So few sites make the known error itself unsure, and five of them are complex ions, which we calculated in salts of our own choice."]}, "run_times": {"this_property": ["r²SCAN single point with electric field gradients (12 atoms, 250 k-points): 12 s on 4 vCPUs (Intel Xeon).", "r²SCAN single point (12 atoms, 250 k-points): 17 s on 4 vCPUs (AMD EPYC).", "Together these used 1.9 vCPU-minutes."]}}